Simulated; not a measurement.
{"property": "capture of carriers at a defect's level", "host": "Hf₀.₅Zr₀.₅O₂ in hafnia's polar orthorhombic form, with Hf and Zr in alternate (001) planes", "formula": "HfZrO4", "space_group": "Pc", "defect": "Mg on a site of Hf next to Si on a site of Hf", "symbol": "Mg_Hf–Si_Hf", "level": "(-2/-3)", "method": "Every value is calculated by DFT, and not measured, in our plane-wave PAW DFT code. Each is under its method's name: the screened hybrid HSE06; DD-r²SCAN, which is r²SCAN with a share of 1/ε∞ = 0.205 of unscreened exact exchange; the middle-range hybrid HISS; or plain r²SCAN, whose gap is too narrow. The cell has 144 sites, on r²SCAN's lattice, with one mean-value k-point and smooth cutoffs centred on 510 eV (HSE06 and HISS) and 540 eV (DD-r²SCAN and r²SCAN). Each charge's start came from a search of many sites, shapes and spins in r²SCAN and HSE06, on an earlier build. HSE06 relaxed those starts. To find two states that a downhill path joins, one charge's structure is then given the other charge and relaxed. Each method relaxed both states at those spins, and followed each along the line through the minima, with closed shells kept unpolarised. Lower electronic states were searched for at both minima's structures, and not at the other points. The points take a looser SCF tolerance than the default, which moved a test's energy by under 0.2 meV. Where the carrier leaves its orbital on the defect, the difference of the two curves is extended as a straight line. Levels have Kumagai and Oba's correction (Phys. Rev. B 89, 195205), and count from that method's own band edges. The ions beyond the cell are added, as a second vibration that a point charge displaces, to the relaxation energies, Huang–Rhys factors, light, barriers and cross-sections. Cross-sections follow Alkauskas, Yan and Van de Walle (Phys. Rev. B 90, 075202), on each method's anharmonic curves. All take HSE06's electron–phonon coupling with the bands within 26 meV of the edge, uncorrected for the cell's charge, and a point charge's Sommerfeld factor at HSE06's harmonic mean mass. That analysis is by our own code. There is no spin–orbit coupling, dispersion term, vibrational entropy or narrowing of the gap by vibrations.", "lab_check": {"result": "This kind missed most of the marks that were set before it was compared with measurements. Only its levels passed. The figures are HSE06's, mostly for Si, Ge and GaN, and no gate oxide or silicon nitride was checked.", "levels": "Passed in HSE06 and DD-r²SCAN, and missed in the other two. 55 of 57 were found, and missed by 0.13 eV on average (10% of the gap), and by up to 0.67. DD-r²SCAN's missed by 0.13, HISS's by 0.18 and r²SCAN's by 0.28. Differences within a host missed by 0.14 eV, which is 90% of their mean size, though those over 0.2 eV had the right sign in 93% of pairs. The only three in oxides (Ga₂O₃ and ZnO) were all about 0.4 eV too shallow (34 to 71% of their depth). HSE06's gaps of GaN and AlN are 8% too narrow, and the other hybrids' 5 to 16% too wide. Oxides' gaps may be further off.", "relaxation_energies": "Missed. 20 were too large by 0.17 eV on average (53% of the measured mean), as an offset and not a factor, and the other hybrids' were larger still. In GaN about 0.07 eV of that comes from how the measured ones are defined. Changes within a host were good to 28%, and those over 0.1 eV had the right sign in 96% of pairs. Ten phonon energies were 37% too low, largely as they leave out the ions beyond the cell.", "light": "Missed. All 16 energies were too low, by 0.45 eV on average (17%; DD-r²SCAN's missed by 12% and HISS's by 11%) and by up to 1.3 in ZnO, though changes over 0.2 eV within a host all had the right sign. Ten widths in GaN were within 11% on average, but their order was unreliable.", "cross_sections": "Missed badly. 30 of 44 got a value. The 16 that release under three times their relaxation energy were off by a median factor of 10, and by up to 10⁵. The other 14 were off by a median factor of about 6,000, and by up to 10¹⁰ or more, nearly all too low, as were all 7 at attractive centres.", "barriers": "Missed. The cross-sections' own had a value for only 11, which missed by 0.02 eV on average, or as much as their size. Of the 16 classical barriers on the curves, 8 were under 0.1 eV, and the rest were 0.12 to 2.3 eV. So a high barrier or a small cross-section here doesn't show that the real capture is slow."}, "known_error": "A random sample, of 69 levels of 25 defects, was repeated in HSE06 in a cell about twice as large, at one k-point. In gaps over 2 eV the levels moved by 0.3% of the gap on average, the relaxation energies by 1.5% of their mean and the barriers by 5% of theirs. In narrower gaps those were 1.3%, 7% and 27%, the last mostly in a few cases. Cross-sections typically moved under twofold, but at worst by over 10⁵ (in Ge). By the later, fuller set of those repeats, about one in nine distances between the minima, and one in seven Huang–Rhys factors, moved by 10% or more. Searching 26 crossings in all coordinates changed their barriers by about 20% of their mean, and lowered 5 by over 0.1 eV. In a small cell, VASP's HSE06 repeated 172 sums of the two relaxation energies to 0.3% of their mean in the wider gaps, and to 0.5% in the narrower. In one more it ended in another electronic state, and was 55% higher. A barrier that rests on an extended curve is rough. Searching 61 defects again, with three times the random moves, found a lower state at 7 of their 183 stable charges (4%).", "definitions": "Q is the mass-weighted distance along the straight line from the higher charge's minimum (x = 0) to the lower's (x = 1). A charge's relaxation energy is its energy at the other's structure above its own minimum. Its phonon energy is from the cell's curvature along Q about that minimum, and its Huang–Rhys factor counts the phonons in its relaxation. A barrier on the curves is the least classical energy at which the two states meet, with the carrier at its band's edge. Tunnelling or a crossing off the line can make a real activation energy far lower, and a repulsive centre's field adds to it. Marcus's is (released − λ)²/4λ, for the mean relaxation energy λ, where the two are within twofold. A capture is inverted if it releases more than the final charge's relaxation energy. Light's energies are vertical ones, between the level and that band's edge. They're given where they lie in the gap and both charges keep the carrier on the defect, and don't show that it glows. A width is at half height, for a Gaussian. It takes one vibration along the line for all those in the cell, and so is narrower than they would give wherever soft and stiff ones both take part. A cross-section is for direct capture by many phonons alone, into one final structure, and is the coefficient over √(3kT/m), with the density-of-states mass. It leaves out capture through excited or hydrogen-like states, other vibrations, Auger capture and light, so a real one can be far larger. The carrier is taken to be in its band, though many oxides trap holes by themselves. A host's atom between the sites, with an empty site beside it, has sometimes just swung aside by about 1 Å, with its bonds whole. A small v is a vacancy.", "notes_with_values_in_HSE06_unless_they_name_another_method": ["In this host HSE06 traps a hole with no defect, about 0.35 eV from its band's edge. So a defect binds one only by as much as its level is deeper than that.", "Some of these results are doubtful; see the notes after them."], "band_gap_eV": {"HSE06": 5.62, "DD-r²SCAN": 6.33, "HISS": 6.49, "r²SCAN": 4.47}, "level_above_valence_band_eV": {"HSE06": 5.04, "DD-r²SCAN": 5.37, "HISS": 5.71, "r²SCAN": 4.21}, "distance_between_the_minima_u½Å": {"HSE06": 5.41, "DD-r²SCAN": 5.51, "HISS": 5.57, "r²SCAN": 5.09}, "longest_move_of_an_atom_Å": {"HSE06": 0.64, "DD-r²SCAN": 0.65, "HISS": 0.67, "r²SCAN": 0.59}, "part_of_each_relaxation_energy_from_ions_beyond_the_cell_eV": 0.29, "states": [{"charge": -2, "net_spin_μB": 0, "structure_in_HSE06": "One Mg lies on a 7-fold site of Hf, with 7 O at 2.08 to 2.45 Å. One Si lies 0.59 Å from a 7-fold site of Hf, with 4 O at 1.66 to 1.73 Å. Those two atoms are 3.45 Å apart.", "relaxation_energy_eV": {"HSE06": 2.04, "DD-r²SCAN": 2.12, "HISS": 2.24, "r²SCAN": 1.89}, "phonon_energy_meV": {"HSE06": 51, "DD-r²SCAN": 53, "HISS": 54, "r²SCAN": 50}, "Huang_Rhys_factor": {"HSE06": 38.0, "DD-r²SCAN": 38.0, "HISS": 40.0, "r²SCAN": 36.0}}, {"charge": -3, "net_spin_μB": 1, "structure_in_HSE06": "One Mg lies on a 7-fold site of Hf, with 7 O at 2.10 to 2.59 Å. One Si lies 0.71 Å from a 7-fold site of Hf, with 3 O at 1.66 to 1.68 Å. Those two atoms are 3.19 Å apart.", "relaxation_is_a_rough_one_from_an_extended_curve_in": "HSE06, DD-r²SCAN, HISS and r²SCAN", "relaxation_energy_eV": {"HSE06": 1.88, "DD-r²SCAN": 2.17, "HISS": 2.4, "r²SCAN": 1.66}, "phonon_energy_meV": {"HSE06": 31, "DD-r²SCAN": 32, "HISS": 32, "r²SCAN": 30}, "Huang_Rhys_factor": {"HSE06": 56.0, "DD-r²SCAN": 63.0, "HISS": 69.0, "r²SCAN": 49.0}}], "electron_capture": {"reaction": "Mg_Hf–Si_Hf(-2) + e⁻ → Mg_Hf–Si_Hf(-3)", "centre": "repulsive", "energy_released_eV": {"HSE06": 0.58, "DD-r²SCAN": 0.96, "HISS": 0.78, "r²SCAN": 0.26}, "barrier_rests_on_an_extended_curve_in": "HSE06, DD-r²SCAN, HISS and r²SCAN", "Marcus's_barrier_eV": {"HSE06": 0.24, "DD-r²SCAN": 0.16, "HISS": 0.25, "r²SCAN": 0.32}, "absorbed_light_that_frees_the_carrier_eV": {"HSE06": 2.62, "DD-r²SCAN": 3.08, "HISS": 3.02, "r²SCAN": 2.15}, "direct_multiphonon_cross_section_at_300_K_cm²": {"HSE06": "under 1e-24", "DD-r²SCAN": 4.8e-24, "HISS": "under 1e-24", "r²SCAN": "under 1e-24"}, "in_HSE06": {"coupling_eV_per_u½Å": 0.011, "coupling_taken_at": "Mg_Hf–Si_Hf(-3)", "Sommerfeld_factor_at_300_K": 0.0004}}, "hole_capture": {"reaction": "Mg_Hf–Si_Hf(-3) + h⁺ → Mg_Hf–Si_Hf(-2)", "centre": "attractive", "energy_released_eV": {"HSE06": 5.04, "DD-r²SCAN": 5.37, "HISS": 5.71, "r²SCAN": 4.21}, "barrier_on_the_curves_eV": {"HSE06": "not found, as the level stops moving", "DD-r²SCAN": "not found, as the level stops moving", "HISS": "not found, as the level stops moving", "r²SCAN": "not found, as the level stops moving"}, "Marcus's_barrier_eV": {"HSE06": 1.21, "DD-r²SCAN": 1.21, "HISS": 1.24, "r²SCAN": 0.83}, "emitted_light_eV": {"HSE06": 3.0, "DD-r²SCAN": 3.25, "HISS": 3.47, "r²SCAN": 2.31}, "its_width_at_0_K_eV": {"HSE06": 0.43, "DD-r²SCAN": 0.43, "HISS": 0.43, "r²SCAN": 0.43}, "no_cross_section": "The curves give none."}, "agreement_between_methods": {"the_level_lies": {"in the gap's upper half": "HSE06, DD-r²SCAN, HISS and r²SCAN"}, "the_electron's_capture_is": {"not inverted": "HSE06, DD-r²SCAN, HISS and r²SCAN"}, "the_hole's_capture_is": {"inverted": "HSE06, DD-r²SCAN, HISS and r²SCAN"}, "range_of_λ_among_the_hybrids_as_percent_of_its_mean": 17}, "atoms_in_HSE06": {"orbital_that_takes_the_carrier": "By Löwdin's projections at x = 0.5 and one k-point, which can make like atoms differ, it has 50% on Si1 (mostly s), 7% on O4 (mostly p) and 6% on O3 (mostly p), and 3% on the half of the atoms that is furthest from the defect.", "bonds_and_near_distances_that_change_most_Å_from_-2_to_-3": ["O4–Si1 1.730 → 2.756", "Zr3–O4 2.629 → 2.113", "O3–Mg1 2.430 → 2.101", "Hf1–O4 2.459 → 2.153", "Zr1–O4 2.265 → 2.065", "Zr4–O12 2.411 → 2.237"], "columns": "atom | place at x = 0, in Å from the defect's middle | move to x = 1, in Å | moments at x = 0 and 1, in μB | Bader charges likewise", "nearest_atoms": ["Mg1 | 1.33 -1.09 -0.10 | 0.08 -0.02 -0.02 | 0.00 0.00 | 1.77 1.77", "Si1 | -1.33 1.09 0.10 | 0.27 -0.18 -0.29 | 0.00 0.55 | 3.26 2.51", "O1 | -2.22 -0.03 -0.73 | 0.10 -0.18 -0.11 | 0.00 0.07 | -1.56 -1.56", "O2 | -0.83 0.53 1.59 | 0.03 -0.02 -0.16 | 0.00 0.05 | -1.54 -1.55", "O3 | 0.08 0.88 -0.78 | 0.28 -0.36 -0.17 | 0.00 0.06 | -1.57 -1.60", "O4 | -2.39 2.32 0.71 | -0.45 0.28 0.35 | 0.00 0.03 | -1.54 -1.33", "O5 | 1.85 -0.11 1.65 | 0.01 0.02 0.01 | 0.00 0.00 | -1.40 -1.40", "O6 | -0.12 -2.13 1.02 | 0.01 -0.01 -0.03 | 0.00 0.00 | -1.41 -1.41", "O7 | 2.94 -0.07 -1.02 | 0.13 -0.04 0.02 | 0.00 0.00 | -1.42 -1.40", "O8 | 2.57 -2.53 1.02 | 0.00 0.01 0.02 | 0.00 0.00 | -1.41 -1.41", "O9 | 2.41 -2.57 -1.57 | -0.01 0.01 0.04 | 0.00 0.00 | -1.41 -1.42", "O10 | -0.34 -2.15 -1.56 | -0.04 -0.10 -0.06 | 0.00 0.00 | -1.39 -1.37", "O11 | 0.04 2.97 1.09 | -0.05 0.01 0.00 | 0.00 0.03 | -1.36 -1.35", "Zr1 | -1.58 3.84 2.18 | -0.09 0.01 0.03 | 0.00 0.01 | 2.74 2.72", "Zr2 | 0.86 1.60 -2.66 | 0.08 -0.01 -0.09 | 0.00 0.01 | 2.75 2.75", "Zr3 | -4.30 1.49 2.31 | 0.03 0.10 -0.07 | 0.00 0.01 | 2.72 2.72", "Hf1 | -3.95 3.92 -0.31 | -0.01 -0.01 0.08 | 0.00 0.01 | 2.76 2.77", "O12 | -5.22 2.84 1.00 | -0.18 0.10 0.00 | 0.00 0.00 | -1.39 -1.39", "Zr4 | -6.91 3.93 2.32 | -0.02 0.00 -0.03 | 0.00 0.00 | 2.73 2.73"]}, "curves_in_HSE06": {"columns": "x | Q in u½Å | the cell's energy in eV above its own minimum, of Mg_Hf–Si_Hf(-2) | of Mg_Hf–Si_Hf(-3). Brackets mark a point that the curve leaves out, as one charge's electrons are changing their state there or before it, and a dash one that wasn't obtained.", "points": ["-0.38 | -2.07 | 2.671 | (3.429)", "-0.31 | -1.67 | 1.456 | (2.218)", "-0.22 | -1.20 | 0.624 | (1.392)", "-0.17 | -0.92 | 0.328 | (1.098)", "0.00 | 0.00 | 0.000 | (0.777)", "0.17 | 0.90 | 0.158 | (0.927)", "0.33 | 1.80 | 0.469 | 0.944", "0.50 | 2.70 | 0.806 | 0.637", "0.67 | 3.60 | 1.128 | 0.314", "0.83 | 4.51 | 1.434 | 0.085", "1.00 | 5.41 | 1.753 | 0.000", "1.22 | 6.58 | 2.271 | 0.168", "1.41 | 7.60 | 2.906 | 0.620", "1.60 | 8.64 | 3.821 | 1.416", "1.79 | 9.70 | 5.100 | 2.612"]}, "host_crystal": {"primitive_cell_Å": ["0.0000 5.0511 0.0000", "-0.0077 0.0000 5.0781", "5.2654 0.0000 -0.0080"], "supercell_matrix": [[-2, 1, -1], [1, -2, -1], [-1, -2, 1]], "nearest_image_Å": 12.5, "means_over_directions_in_r²SCAN": {"optical_permittivity": 4.88, "static_permittivity": 23.6, "mean_longitudinal_optical_phonon_meV": 83}, "masses_of_one_band_and_valley_in_HSE06": {"electron": {"density_of_states": 1.8, "harmonic_mean": 1.8}, "hole": {"density_of_states": 2.5, "harmonic_mean": 1.7}}}, "notes_on_the_results": {"notes_with_values_in_HSE06_unless_they_name_another_method": ["This Mg_Hf–Si_Hf(-2) lies 0.34 eV above the lowest that was found at that charge, and so is metastable. The level between the two charges' lowest states is at 5.38 eV from the valence band's edge.", "Mg_Hf–Si_Hf(-3) is never the lowest charge (a negative U), by at least 0.09 eV: -2 and -4 are equal at 5.29 eV from the valence band's edge.", "In HSE06, DD-r²SCAN, HISS and r²SCAN the level stops moving along the line before it reaches the valence band. An excited state, which an extended curve may follow, or other motions could still take it there, so this doesn't show that holes are captured slowly.", "In HSE06, DD-r²SCAN and HISS an atom moves by over 0.6 Å, so one straight vibration describes the change only roughly."]}, "run_times": ["HSE06 relaxation and search for lower electronic states in our DFT code, 4 runs (144 atoms): 27 to 72 s each on one H100.", "HSE06 in our DFT code: both charges' relaxations, the points of both curves, and the searches for lower electronic states (144 atoms): 247 s on one H100.", "HSE06 relaxation of the perfect supercell, and band edges in the primitive cell, in our DFT code (144 atoms): 24 s on one H200.", "HSE06 electron–phonon couplings with the band edges in our DFT code (144 atoms): 104 s on one H100.", "DD-r²SCAN in our DFT code: both charges' relaxations, the points of both curves, and the searches for lower electronic states (144 atoms): 294 s on one H100.", "DD-r²SCAN relaxation of the perfect supercell, and band edges in the primitive cell, in our DFT code (144 atoms): 24 s on one H200.", "HISS in our DFT code: both charges' relaxations, the points of both curves, and the searches for lower electronic states (144 atoms): 313 s on one H100.", "HISS relaxation of the perfect supercell, and band edges in the primitive cell, in our DFT code (144 atoms): 34 s on one H200.", "r²SCAN in our DFT code: both charges' relaxations, the points of both curves, and the searches for lower electronic states (144 atoms): 1,124 s on 32 vCPUs (Intel Xeon 6975P-C).", "r²SCAN relaxation of the perfect supercell, and band edges in the primitive cell, in our DFT code (144 atoms): 17 s on 32 vCPUs (AMD EPYC)."]}